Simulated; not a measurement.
{"formula": "Li2Cu3SbO8", "space_group": "R-3", "property": "relaxed structure and formation energy", "method": {"name": "r²SCAN", "program": "dft", "known_error": "On oxides and halides in our tests, it missed measured formation enthalpies by 0.07 eV per atom and volumes by 1% on average. Its competing phases and elements may have used any of our builds. Put on one zero, their energies agreed within 0.13 meV per atom in nine of ten, but about one magnetic run in fifty ended in another state."}, "notes": ["A learned potential took the relaxation's first steps, and DFT finished it. No distortion of lower symmetry was looked for, except any that an order of spins or orbitals brings, so the crystal may be unstable against one.", "The values with spin–orbit coupling rest on a further run, with no atom moved. All the others leave it out.", "The hull is built from a list of measured and predicted phases of these elements, in the same method. Most of those were relaxed by a learned potential and then loosely by DFT, which in a few left the potential's cell as it was.", "In our tests the cohesive energies of 22 transition metals missed by 0.4 eV per atom on average, and a compound carries its elements' errors in proportion.", "A label such as O1 counts that element's sites, in the structure's order.", "The formation energy is relative to bcc Li, fcc Cu, rhombohedral Sb and O₂ molecules.", "Our list of phases has no other structure of this formula, so none was compared.", "In our tests on oxides and fluorides of Cu or Ag that is beyond divalent, the gap in r²SCAN was typically 45 to 65% narrower than HSE06's, which may itself be too wide."], "caution": "Some of these results are doubtful; see the notes after them.", "values": {"formation_energy_eV_per_atom": -1.216, "energy_above_hull_meV_per_atom": 35, "cohesive_energy_eV_per_atom": 4.08, "band_gap_eV": 0.69, "gap_is_direct": false, "least_direct_gap_eV": 0.86, "density_g_per_cm3": 4.95, "volume_Å3_per_atom": 10.87, "magnetic_order": "none", "formation_energy_with_spin_orbit_eV_per_atom": -1.213, "band_gap_with_spin_orbit_eV": 0.69, "least_direct_gap_with_spin_orbit_eV": 0.86, "dimensions_of_bonding": 3, "is_polar": false, "nearest_neighbours_Å": {"Cu–O": 1.84, "Sb–O": 1.99, "Li–O": 2.02}, "neighbours": {"Li": "4 O (3 at 2.02 and 1 at 2.33 Å) [LiO₄ tetrahedron, uneven bonds]", "Cu": "6 O (2 at 1.84, 2 at 1.85 and 2 at 2.48 Å) [CuO₄ square]", "Sb": "6 O at 1.99 Å [SbO₆ octahedron]", "O1": "3 Cu at 1.85 Å and 1 Li at 2.33 Å", "O2": "2 Cu at 1.84 and 2.48 Å, 1 Sb at 1.99 Å and 1 Li at 2.02 Å"}, "shortest_distances_of_other_pairs_Å": {"Cu–Cu": 2.95, "Cu–Sb": 3.04, "Li–Sb": 3.45, "Li–Cu": 3.49, "Li–Li": 3.57}, "lowest_mixture_of_other_formulas": [{"formula": "LiSbO3", "space_group": "Pnna", "share_of_atoms": 0.357, "formation_energy_eV_per_atom": -1.853, "structure_is_from": "the Materials Project"}, {"formula": "Cu3O4", "space_group": "P2_1/c", "share_of_atoms": 0.333, "formation_energy_eV_per_atom": -0.668, "structure_is_by_analogy": true}, {"formula": "LiCuO2", "space_group": "P2_1/c", "share_of_atoms": 0.286, "formation_energy_eV_per_atom": -1.28, "structure_is_from": "OQMD"}, {"formula": "O2", "space_group": "C2/m", "share_of_atoms": 0.024, "formation_energy_eV_per_atom": -0.028, "structure_is_from": "the Materials Project"}], "energy_above_that_mixture_meV_per_atom": 35}, "structure": {"cell": {"a": 5.904, "c": 15.13}, "sites": [["Li", "6c", 0, 0, 0.3679], ["Cu", "9d", 0.5, 0, 0.5], ["Sb", "3a", 0, 0, 0], ["O", "6c", 0, 0, 0.2141], ["O", "18f", 0.0298, 0.4352, 0.7427]], "relaxed_in": "r²SCAN", "before_relaxation": {"source": "a calculated one, made by putting other elements into a structure from the Materials Project or the Crystallography Open Database and relaxing it with the learned potential PET-OMat", "space_group": "R-3", "cell": {"a": 5.999, "c": 15.275}, "sites": [["Li", "6c", 0, 0, 0.3703], ["Cu", "9d", 0.5, 0, 0.5], ["Sb", "3a", 0, 0, 0], ["O", "6c", 0, 0, 0.2145], ["O", "18f", 0.029, 0.4348, 0.742]]}}, "notes_on_the_results": {"notes": ["With a gap as narrow as this crystal's, r²SCAN can put the wrong valley lowest, as it does in Ge.", "Through its 4 O, Li shares corners with 9 Cu and 3 Sb. Through its 6 O, Cu shares edges with 4 Cu and 2 Sb, and corners with 6 Li. Through its 6 O, Sb shares edges with 6 Cu, and corners with 6 Li.", "No lower state came from starting with parallel or opposed spins.", "The band gap is indirect, from Γ to the zone-boundary point k = (0, 0, 1.5). The least direct gap lies at Γ. Here k is in the reciprocal axes of the conventional cell."]}, "run_times": {"relaxation_and_ground_state": ["The learned potential PET-MAD, first guess at the structure, which DFT may not use (14 atoms): 12 s on 4 vCPUs (Intel Xeon).", "r²SCAN single point, 4 runs (14 atoms): from 9 s (98 k-points) to 37 s (320 k-points) on 4 vCPUs (Intel Xeon), summing to 83 s.", "r²SCAN single point, 2 runs (14 atoms): 9 s (400 k-points) and 9 s (98 k-points, spin-polarised, light settings) on 16 vCPUs (Intel Xeon).", "r²SCAN relaxation (14 atoms, 5×5×5 k-mesh, 6 steps): 8 s on 16 vCPUs (Intel Xeon).", "r²SCAN single point with band energies (14 atoms, 162 k-points, bands at 146 k-points): 7 s on 16 vCPUs (Intel Xeon).", "r²SCAN single point with band energies, 2 runs (14 atoms, 162 k-points): 13 s (bands at 7 k-points) and 16 s (bands at 20 k-points) on 4 vCPUs (Intel Xeon).", "r²SCAN+SOC single point with band energies (14 atoms, 98 k-points, bands at 9 k-points): 16 s on 16 vCPUs (Intel Xeon).", "Together these used 21 vCPU-minutes."]}}